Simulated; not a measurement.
{"formula": "LaB2O4Cl", "space_group": "P-1", "property": "electronic permittivity and Born charges", "method": {"name": "HSE06 perturbation theory, with the ions held, on the structure from r²SCAN", "program": "dft", "known_error": "In our tests of HSE06 on 19 crystals without moments, the electronic permittivity was typically 2% from the measured one, and at worst 35% too low."}, "notes": ["The indices and the reflectance, at normal incidence, hold well below the gap and above the vibrations, and the polarisability is by Clausius and Mossotti's relation. A single permittivity is a mean over directions, and the single index and the reflectance follow from the mean electronic permittivity. The principal indices are listed lowest first, and the birefringence is their spread.", "Tensors have x along a and y in the plane of a and b, and a Born tensor is that of the atom at its site's listed position, with a row for each direction of the field. An element's sites are numbered in the structure's order.", "The structure's stability wasn't tested in HSE06.", "The remaining notes are on the crystal's structure and ground state.", "The gap in r²SCAN is typically 20 to 30% too narrow, by our tests."], "structure": {"cell": {"a": 4.238, "b": 6.629, "c": 8.203, "alpha": 82.04, "beta": 89.29, "gamma": 72.12}, "sites": [["La", "2i", 0.2137, 0.0321, 0.2219], ["B", "2i", 0.1662, 0.3502, 0.8539], ["B", "2i", 0.4368, 0.4378, 0.1919], ["O", "2i", 0.0992, 0.4649, 0.1756], ["O", "2i", 0.1617, 0.1547, 0.9201], ["O", "2i", 0.366, 0.7626, 0.7926], ["O", "2i", 0.4773, 0.3752, 0.8199], ["Cl", "2i", 0.1479, 0.2028, 0.543]], "relaxed_in": "r²SCAN", "starting_structure": "a measured one from the Crystallography Open Database"}, "values": {"electronic_permittivity": 3.14, "refractive_index": 1.77, "principal_refractive_indices": [1.742, 1.778, 1.795], "birefringence": 0.053, "reflectance_below_the_gap": 0.078, "electronic_polarisability_Å3_per_formula_unit": 10.8, "electronic_permittivity_tensor": [[3.22, 0.01, -0.02], [0.01, 3.16, -0.02], [-0.02, -0.02, 3.04]], "born_charges_e": [{"site": "La", "mean": 4.14, "tensor": [[4.45, -0.06, -0.03], [-0.05, 3.87, 0.06], [-0.01, 0.06, 4.1]]}, {"site": "B1", "mean": 2.45, "tensor": [[2.72, -0.24, -0.16], [0.05, 2.99, -0.41], [-0.23, -0.53, 1.65]]}, {"site": "B2", "mean": 2.35, "tensor": [[2.79, 0.22, 0.04], [-0.14, 3.27, -0.28], [0.16, -0.36, 0.98]]}, {"site": "O1", "mean": -1.83, "tensor": [[-2.36, 0.68, -0.17], [0.77, -2.2, 0.23], [-0.2, 0.27, -0.91]]}, {"site": "O2", "mean": -2.06, "tensor": [[-1.64, -0.26, 0.09], [-0.34, -2.2, 0.22], [0.09, 0.4, -2.33]]}, {"site": "O3", "mean": -1.99, "tensor": [[-2.36, 0.36, -0.05], [0.44, -2.61, 0.24], [-0.07, 0.29, -1.0]]}, {"site": "O4", "mean": -1.81, "tensor": [[-2.38, -0.66, 0.24], [-0.67, -2.24, 0.05], [0.2, 0.07, -0.81]]}, {"site": "Cl", "mean": -1.26, "tensor": [[-1.21, -0.04, 0.03], [-0.06, -0.88, -0.1], [0.05, -0.2, -1.68]]}]}, "ground_state": {"method": "r²SCAN", "program": "dft", "energy_above_hull_meV_per_atom": 0, "magnetic_order": "none"}, "run_times": {"this_property": ["HSE06 single point (16 atoms, 12 k-points): 8 s on 16 vCPUs (AMD EPYC).", "HSE06 DFPT permittivity and Born charges with their ground state (16 atoms, 12 k-points, further k-points of its own for the field's response): 38 s on 16 vCPUs (AMD EPYC).", "Together these used 12 vCPU-minutes."]}}